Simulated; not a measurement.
{"formula": "LiPa2TaO8", "space_group": "Cmmm", "property": "effective masses", "method": {"name": "r²SCAN without spin–orbit coupling or phonons, as the bare bands' conductivity masses, averaged over each edge's carriers at 300 K", "program": "The DFT code and BoltzTraP2 26.3.1"}, "notes": ["A carrier's mass is the harmonic mean over directions.", "The distance to the next band is the least at one k-point, among the states within 0.1 eV of the edge.", "In reality an actinide's 5f bands are much changed by spin–orbit coupling and by correlation, which are left out, so the figures for any edge that is made of them are only a rough guide.", "Coordinates of k are in the reciprocal axes of the conventional cell.", "The remaining notes are on the crystal's structure and ground state.", "Few compounds of Pa have been made, so a missing competing phase is likelier than usual.", "Where empty 5f levels set the gap, that in r²SCAN can be far narrower than a hybrid functional's, and we haven't tested it against measurement.", "With spin–orbit coupling a gap in r²SCAN is usually too narrow, so it needn't be nearer the real one than the gap without."], "caution": "Some of these results are doubtful; see the notes after them.", "values": {"electron_mass_mₑ": 5.5, "electron_masses_by_direction_mₑ": {"along c": 5.0, "along a": 5.6, "along b": 6.1}, "electron_density_of_states_mass_mₑ": 5.4, "effective_density_of_conduction_states_at_300_K_per_cm3": 3.1e+20, "conduction_bottom_at": "zone-boundary point k = (0, 1, 0)", "distance_to_the_next_conduction_band_eV": 0.0, "hole_mass_mₑ": 1.9, "hole_masses_by_direction_mₑ": {"along b": 0.75, "along c": 4.3, "along a": 18}, "hole_density_of_states_mass_mₑ": 5.1, "effective_density_of_valence_states_at_300_K_per_cm3": 2.9e+20, "valence_top_at": "zone-boundary point k = (0, 1, 0.5)", "distance_to_the_next_valence_band_eV": 0.27}, "structure": {"cell": {"a": 6.671, "b": 6.897, "c": 7.09}, "sites": [["Li", "2a", 0, 0, 0], ["Pa", "4l", 0, 0.5, 0.2443], ["Ta", "2d", 0, 0, 0.5], ["O", "4g", 0.3073, 0, 0], ["O", "4h", 0.298, 0, 0.5], ["O", "8n", 0, 0.1936, 0.2921]], "relaxed_in": "r²SCAN", "starting_structure": "a calculated one from the Alexandria database"}, "ground_state": {"method": "r²SCAN", "program": "dft", "energy_above_hull_meV_per_atom": 99, "magnetic_order": "none"}, "notes_on_the_results": {"on_the_method": {"known_error": "We have no test on bands as narrow as its electrons', whose masses depend strongly on the functional, and whose real carriers often hop as small polarons."}}, "run_times": {"this_property": ["r²SCAN single point with band energies, 2 runs (12 atoms, 72 k-points): 5 s (bands at 4 k-points) and 9 s (bands at 63 k-points) on 4 vCPUs (Intel Xeon).", "r²SCAN single point with band energies, 4 runs (12 atoms, 72 k-points): from 11 s (bands at 287 k-points) to 18 s (bands at 320 k-points) on 16 vCPUs (Intel Xeon), summing to 59 s.", "BoltzTraP2, band interpolation and Boltzmann transport (12 atoms, 9 bands, 566 irreducible k-points): 27 s on 4 vCPUs (AMD EPYC).", "Together these used 18 vCPU-minutes."]}}